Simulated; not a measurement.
{"fragment": "SiH2N(CH3)2", "formula": "SiC2H8N", "face": "HfSi(210)", "about": "Part of a network of reactions for the thermal atomic layer deposition of HfSi on itself. The slab was cut from the crystal at rev-vdW-DF2's lattice (a = 6.878, b = 3.778, c = 5.234 Å), and is 6.0 Å thick, with its lowest 42% of atoms held and Si outermost. In rev-vdW-DF2 it had the lowest surface energy of 39 endings of 9 low-index faces that aren't polar, each in its smallest cell, at chemical potentials midway between those of the film's equilibria with its two neighbouring solids. In rev-vdW-DF2's tests of this slab with Cl, CO and an adatom, a finer k-mesh than the energies' moved an energy of adsorption by up to 0.004 eV (0.2%), a wider cell (where the site was the same) by 0.009 eV (0.5%), and more held layers by 0.07 eV (4.1%), where the percentages are of those energies' mean size.", "method": "Plane-wave PAW DFT. rev-vdW-DF2 made the structures and vibrations, from starts that learned potentials proposed, and r²SCAN+rVV10, optB88-vdW and RPBE are single points on those structures. optB88-vdW is close kin to rev-vdW-DF2, so their agreement shows little, and RPBE has no dispersion, so it binds large fragments too weakly. A star marks what is adsorbed. Each fragment is alone in its cell on a clean face, where a film that grows is crowded and rough. Energies are electronic, with no zero-point energy unless they say so. The slab is Hf24Si24, with its lowest 20 atoms held, in a cell of 1.07 nm² by 22.5 Å, with a dipole correction. Its k-mesh is 2×2 shifted for structures and 3×3 for energies, which are extrapolated from a Gaussian smearing of 0.2 eV. Each energy had a search for lower electronic states. rev-vdW-DF2's also tested for a magnet, and the other methods have spin only where it found one. Free molecules and solids were relaxed in rev-vdW-DF2 too, in cells and meshes of their own, and each method has one cutoff for them and the slab. Atoms count as bonded within 1.22 times the sum of their covalent radii plus 0.1 Å, and hollows of different stacking aren't told apart. Wavenumbers are with the slab held still, so by the reduced mass the stretch of a bond to one of its atoms is too low, by up to about half where that atom is much the lighter.", "search": "The learned potential PET-MAD relaxed 112 starts, which were made by docking it at random sites. It then tried 64 changes to the lowest. Another learned potential relaxed 144 more starts. DFT relaxed 5 of the proposed structures.", "known_errors": ["Against 9 binding energies of H, O and small molecules on Ru, Rh and Ir, derived from measurements, the mean absolute error was 0.33 eV (29% of the mean size) in rev-vdW-DF2, 0.49 (43%) in r²SCAN+rVV10, 0.33 (29%) in optB88-vdW and 0.29 (25%) in RPBE. In rev-vdW-DF2, all of them were too strong. RPBE's error is mostly that of NH₃ and two alkanes, which it binds too weakly or not at all. In rev-vdW-DF2, 7 differences between them of over 0.2 eV (0.61 on average) were 25% off, and 100% had the right sign. So rev-vdW-DF2 missed our pass mark (0.2 eV and 25%, with differences under 50% off and 85% right in sign). Trends between faces are barely tested. No measured case had a halogen, a precursor or a large ligand, or was on Mo or a compound.", "A random 75 early fragments were searched again, about three times as hard and from another seed. In rev-vdW-DF2 that found a state over 0.1 eV lower (3% of a mean formation energy) in 6 of them, by at most 0.8 eV. The larger ones among them had had about 50 to 65 starts on PET-MAD, where later ones have 112."], "first_starts_that_became_something_else_on_PET-MAD": {"SiHN(CH3)2* + H*": 1}, "formation_energy_eV": {"reaction": "2 CH4(g) + NH3(g) + SiH4(g) → SiH2N(CH3)2* + 3.5 H2(g)", "rev-vdW-DF2": -0.17, "r²SCAN+rVV10": -0.04, "optB88-vdW": -0.15, "RPBE": 1.45, "range": "1.62 eV, 358% of their mean size (0.13 eV without RPBE)", "signs": "differ, but only by RPBE's"}, "in_rev-vdW-DF2": {"bonded": "N to 1 Hf; Si to 2 Hf and 1 Si; H to 1 Hf", "bonds_to_the_slab_Å": {"N5–Hf(s)": [2.37], "Si10–Si(s)": [2.33], "Si10–Hf(s)": [2.79, 3.0], "H11–Hf(s)": [2.1]}, "own_bonds_Å": {"C1–N5": 1.49, "N5–C6": 1.48, "N5–Si10": 1.82, "Si10–H11": 1.58, "Si10–H12": 1.5}, "bader_charge_e": -0.44, "bader_charges_e": {"C1": 0.28, "N5": -1.42, "C6": 0.29, "Si10": 1.63}, "work_function_eV": {"clean": 4.4, "with_it": 3.66}, "d_band_centre_of_the_bonded_atoms_when_clean_eV": 1.42, "largest_move_of_a_slab_atom_Å": 0.19, "wavenumbers_cm-1": "79 100 136 176 181 229 251 289 307 356 423 506 583 618 751 896 1012 1080 1093 1137 1145 1210 1384 1410 1422 1432 1439 1448 1615 2081 2893 2899 2972 2976 3012 3019", "poses_and_their_eV_above_it_on_the_structures_mesh": [["N to 1 Hf; Si to 2 Hf and 1 Si; H to 1 Hf", 0.0], ["N to 1 Hf; Si to 2 Hf and 1 Si; H to 1 Hf", 0.07], ["N to 1 Hf; Si to 3 Hf; H to 1 Hf", 0.21], ["N to 1 Hf; Si to 2 Hf", 0.24], ["N to 1 Hf; Si to 2 Hf and 2 Si; H to 1 Hf", 0.37]], "structure_Å": "C1 0.00 0.00 2.80; H2 0.28 0.96 2.34; H3 -1.10 -0.05 2.86; H4 0.42 -0.04 3.82; N5 0.50 -1.14 1.98; C6 0.11 -2.41 2.64; H7 -0.99 -2.49 2.66; H8 0.51 -3.26 2.09; H9 0.49 -2.43 3.68; Si10 2.27 -1.01 1.59; H11 2.76 -2.47 1.26; H12 2.98 -0.69 2.88; Hf(s) -0.04 -0.84 -0.31; Hf(s) 3.00 -2.22 -0.82; Si(s) 2.30 0.64 -0.06"}, "run_times": ["a search for a fragment's poses with the learned potential PET-MAD (60 atoms): 239 s on 16 vCPUs (Intel Xeon).", "relaxations with a learned potential, and not DFT (60 atoms): 19 s on one shared H100.", "rev-vdW-DF2 relaxation of a slab, 6 runs (48 to 60 atoms): 69 to 257 s each on 16 vCPUs (AMD EPYC, Intel Xeon).", "rev-vdW-DF2 single point on a slab, with a search for lower electronic states, 3 runs (48 to 60 atoms): 25 to 385 s each on 16 vCPUs (Intel Xeon).", "r²SCAN+rVV10 single point on a slab, with a search for lower electronic states, 2 runs (48 to 60 atoms): 90 to 130 s each on 16 vCPUs (AMD EPYC).", "optB88-vdW single point on a slab, with a search for lower electronic states, 2 runs (48 to 60 atoms): 50 to 87 s each on 16 vCPUs (AMD EPYC).", "RPBE single point on a slab, with a search for lower electronic states, 2 runs (48 to 60 atoms): 24 to 46 s each on 16 vCPUs (AMD EPYC).", "rev-vdW-DF2 force constants of an adsorbate by finite differences in the DFT code, 2 runs (60 atoms): 505 to 1,202 s each on 16 vCPUs (AMD EPYC, Intel Xeon)."]}